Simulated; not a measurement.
{"step": "CH3CH2I* → CH2CH2I* + H*", "face": "Ir(111)", "about": "Part of a network of reactions for the thermal atomic layer deposition of Ir on itself. The slab was cut from the crystal at rev-vdW-DF2's lattice (a = 3.859 Å), and is 11.1 Å thick, with its lowest 67% of atoms held. In rev-vdW-DF2's tests of this slab with Cl, CO and an adatom, a finer k-mesh than the energies' moved an energy of adsorption by up to 0.02 eV (1.0%), a wider cell (where the site was the same) by 0.05 eV (2.3%), and more held layers by 0.06 eV (2.9%), where the percentages are of those energies' mean size.", "method": "Plane-wave PAW DFT in our DFT code. rev-vdW-DF2 made the structures and vibrations, from starts that learned potentials proposed, and r²SCAN+rVV10, optB88-vdW and RPBE are single points on those structures. optB88-vdW is close kin to rev-vdW-DF2, so their agreement shows little, and RPBE has no dispersion, so it binds large fragments too weakly. A star marks what is adsorbed. Each fragment is alone in its cell on a clean face, where a film that grows is crowded and rough. Energies are electronic, with no zero-point energy unless they say so. The slab is Ir96, with its lowest 64 atoms held, in a cell of 1.03 nm² by 30 Å, with a dipole correction. Its k-mesh is 2×2 shifted for structures and 3×3 shifted for energies, which are extrapolated from a Gaussian smearing of 0.2 eV. Each energy had a search for lower electronic states. rev-vdW-DF2's also tested for a magnet, and the other methods have spin only where it found one. Wavenumbers are with the slab held still, so by the reduced mass the stretch of a bond to one of its atoms is too low, by up to about half where that atom is much the lighter. Reactants and products are each at their lowest found, and apart, from runs that aren't among those timed here. Free molecules and solids were relaxed in rev-vdW-DF2 too, in cells and meshes of their own, and each method has one cutoff for them and the slab. Atoms count as bonded within 1.22 times the sum of their covalent radii plus 0.1 Å, and hollows of different stacking aren't told apart.", "search": "The learned potential PET-MAD began 18 scans and 40 guesses with the bonds half made, and refined the lowest, which it also tried at 24 other places. Another learned potential climbed from 32 copies of the lowest tops. DFT tried 2 of the lowest paths, and a lower one may exist. Moves between sites and conformers are taken to be faster than the step. One calculator jumped between all these structures, which is the likely cause of any warning on its trajectory's energy.", "known_errors": ["Against 15 barriers of small molecules on Ru, Rh, Ir and NiAl, derived from measurements (three are those of functionals that match molecular beams, one of them RPBE), the mean absolute error was 0.41 eV (46% of the mean size) in rev-vdW-DF2, 0.50 (55%) in r²SCAN+rVV10, 0.35 (39%) in optB88-vdW and 0.16 (18%) in RPBE. On average rev-vdW-DF2 put the 7 from the gas 0.56 eV (77%) too low, the 5 splittings on the surface 0.29 eV (31%) too low and the 3 recombinations 0.28 eV (22%) too high. In rev-vdW-DF2, 29 differences between them of over 0.2 eV (0.87 on average) were 58% off, and 86% had the right sign. So rev-vdW-DF2 missed our pass mark (0.2 eV and 25%, with differences under 50% off and 85% right in sign). RPBE met it. Trends between faces are barely tested. No measured case had a halogen, a precursor or a large ligand, or was on Mo or a silicide.", "A random 162 steps were searched again on PET-MAD alone, about three times as hard and from another seed. In rev-vdW-DF2 its top was over 0.1 eV lower (about 14% of a typical barrier) in 24, and that much higher in 11. Only 10 of the lower ones were converged saddles that lead to the products, and those were at most 0.5 eV lower.", "As a test of the program alone, VASP made r²SCAN+rVV10 single points on the same structures for 1099 steps of smaller fragments without spin. Its barriers differed from our DFT code's by a mean 0.004 eV (0.6% of their mean size), and by at most 0.03."], "outcome": "The top is a saddle that was converged on DFT's forces, with a negative curvature along its mode. DFT relaxations from its two sides gave the structures before and after it. Those could stop at 0.05 eV/Å, so either may be a shelf and no true minimum.", "top_above_the_reactants_eV": {"rev-vdW-DF2": 0.22, "r²SCAN+rVV10": 0.23, "optB88-vdW": 0.24, "RPBE": 0.29, "range": "0.07 eV, 29% of their mean size (0.02 eV without RPBE)"}, "top_above_the_free_molecule_eV": {"rev-vdW-DF2": -0.96, "r²SCAN+rVV10": -1.19, "optB88-vdW": -0.9, "RPBE": 0.14, "range": "1.33 eV, 167% of their mean size (0.29 eV without RPBE)", "signs": "differ, but only by RPBE's"}, "reaction_energy_eV": {"rev-vdW-DF2": -0.15, "r²SCAN+rVV10": -0.26, "optB88-vdW": -0.14, "RPBE": 0.1, "range": "0.36 eV, 222% of their mean size (0.12 eV without RPBE)", "signs": "differ, but only by RPBE's"}, "rates": {"about": "By transition-state theory, at kT/h over the highest in free energy of the top and the two sides, with no tunnelling, diffusion or count of equivalent paths. Where two fragments meet, a constant is per site, and is to be multiplied by both coverages. The adsorbate's atoms vibrate harmonically on a rigid slab, with imaginary modes and those under 50 cm⁻¹ raised to that, which understates the entropy of what is loosely bound.", "°C": [200, 300, 400], "forward": {"rev-vdW-DF2_zero_point_change_to_the_top_eV": -0.1, "rev-vdW-DF2_prefactor_over_the_top_at_300_°C_per_s": "4.4e+12", "log10_rate_constant_per_s": {"rev-vdW-DF2": [11.4, 11.6, 11.8], "r²SCAN+rVV10": [11.3, 11.5, 11.7], "optB88-vdW": [11.2, 11.5, 11.7], "RPBE": [10.6, 11.0, 11.3], "range": [0.8, 0.6, 0.5], "range_without_RPBE": [0.2, 0.1, 0.1]}}, "backward": {"rev-vdW-DF2_zero_point_change_to_the_top_eV": 0.0, "rev-vdW-DF2_prefactor_over_the_top_at_300_°C_per_s": "5.0e+13", "log10_rate_constant_per_s": {"rev-vdW-DF2": [9.8, 10.5, 11.1], "r²SCAN+rVV10": [8.5, 9.5, 10.2], "optB88-vdW": [9.6, 10.4, 10.9], "RPBE": [11.7, 12.1, 12.4], "range": [3.2, 2.6, 2.2], "range_without_RPBE": [1.3, 1.0, 0.9]}}, "from_the_gas": {"about": "Of an ideal gas that is trapped at every collision, and then either leaves or takes this step, on 15 sites a nm².", "collisions_per_site_and_s_at_10_Pa": [6500.0, 5900.0, 5400.0], "log10_chance_per_collision": {"rev-vdW-DF2": [0.0, 0.0, 0.0], "r²SCAN+rVV10": [0.0, 0.0, 0.0], "optB88-vdW": [0.0, 0.0, 0.0], "RPBE": [-4.6, -4.3, -4.1], "range": [4.6, 4.3, 4.1], "range_without_RPBE": [0.0, 0.0, 0.0]}}}, "in_rev-vdW-DF2": {"apart": {"CH3CH2I*": "I to 3 Ir", "CH2CH2I*": "C to 1 Ir; I to 1 Ir", "H*": "H to 1 Ir"}, "along_the_path": {"before": {"eV_against_the_top_on_the_structures_mesh": -0.19, "parting_C1–H3_Å": 1.1, "bonded": "I to 3 Ir"}, "top": {"eV_against_the_top_on_the_structures_mesh": 0.0, "parting_C1–H3_Å": 1.19, "bonded": "H to 1 Ir; I to 3 Ir"}, "after": {"eV_against_the_top_on_the_structures_mesh": -0.55, "parting_C1–H3_Å": 2.47, "bonded": "H to 1 Ir; I to 3 Ir"}}, "at_the_top": {"bonds_to_the_slab_Å": {"H3–Ir(s)": [1.96], "I8–Ir(s)": [2.72, 2.72, 2.84]}, "own_bonds_Å": {"C1–H2": 1.1, "C1–H3": 1.19, "C1–H4": 1.1, "C1–C5": 1.45, "C5–H6": 1.09, "C5–H7": 1.09, "C5–I8": 2.57}, "bader_charge_e": 0.25, "bader_charges_e": {"C1": -0.01, "H2": 0.04, "H3": 0.02, "H4": 0.04, "C5": -0.1, "H6": 0.04, "H7": 0.04, "I8": 0.17}, "work_function_eV": {"clean": 5.75, "with_it": 4.55}, "d_band_centre_of_the_bonded_atoms_when_clean_eV": -2.13, "largest_move_of_a_slab_atom_Å": 0.07, "wavenumbers_cm-1": "78i 32 57 65 67 119 193 239 296 640 809 863 946 1064 1132 1176 1285 1400 1439 1938 2982 3032 3052 3124", "structure_Å": "C1 0.00 0.00 3.16; H2 0.97 0.49 3.28; H3 -0.16 0.09 1.98; H4 0.07 -1.09 3.28; C5 -1.09 0.62 3.88; H6 -0.92 1.57 4.38; H7 -1.84 -0.03 4.36; I8 -2.81 1.62 2.26; Ir(s) -0.13 0.08 0.02; Ir(s) -2.90 0.05 0.04; Ir(s) -4.31 2.49 0.01; Ir(s) -1.49 2.50 0.04"}}, "notes": ["Past the top further bonds part, to give C2H4* + H* + I*, so the path doesn't end at the equation's products, and any backward rate follows only from detailed balance.", "No barrier was sought between the gas and its adsorbed state."], "run_times": ["a search for a fragment's poses with the learned potential PET-MAD (104 atoms): 431 s on 16 vCPUs (AMD EPYC).", "a search for a step's saddles with the learned potential PET-MAD (104 atoms): 778 s on 16 vCPUs (AMD EPYC).", "rev-vdW-DF2 search for a saddle and its ends in our DFT code, with the learned potential PET-MAD choosing the steps (104 atoms): 1,689 s on 16 vCPUs (AMD EPYC).", "rev-vdW-DF2 relaxation of a slab in our DFT code (96 atoms): 58 s on 16 vCPUs (AMD EPYC).", "rev-vdW-DF2 single point on a slab in our DFT code, with a search for lower electronic states, 3 runs (96 to 104 atoms): 37 to 815 s each on 16 vCPUs (AMD EPYC).", "r²SCAN+rVV10 single point on a slab in our DFT code, with a search for lower electronic states, 2 runs (96 to 104 atoms): 276 to 433 s each on 16 vCPUs (AMD EPYC).", "optB88-vdW single point on a slab in our DFT code, with a search for lower electronic states, 2 runs (96 to 104 atoms): 70 to 138 s each on 16 vCPUs (AMD EPYC).", "RPBE single point on a slab in our DFT code, with a search for lower electronic states, 2 runs (96 to 104 atoms): 52 to 106 s each on 16 vCPUs (AMD EPYC).", "searches for saddles and their ends with a learned potential, and not DFT (104 atoms): 22 s on one shared H100.", "rev-vdW-DF2 force constants of an adsorbate by finite differences in our DFT code, 2 runs (104 atoms): 953 to 1,089 s each on 16 vCPUs (AMD EPYC)."]}